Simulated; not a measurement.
{"formula": "CaGa6Te10", "space_group": "C2", "property": "orbital make-up of the electronic states", "method": {"name": "r²SCAN+rVV10, with Löwdin's projections of the states", "program": "our DFT code", "known_error": "In our tests on 61 crystals, our DFT code and VASP agreed within 0.05 eV on a centre and 1 point on a share nine times in ten, but another choice of orbitals often changes a share by 10 to 60% of itself, and typically moves a centre by 0.1 eV, or by 0.3 for an early metal's d and 0.7 for a metal's p."}, "notes": ["Our DFT code projects the states on free atoms' orbitals, made orthogonal by Löwdin's method, and our own script averages over energy, so counts and shares are approximate.", "A shell's centre is the mean energy of the middle 80% of its filled states, over all its element's atoms, and its marks are the means around their 10% and 90% points. Its count includes its share of the bonds, so a formally empty shell has one too.", "Energies are from the valence-band top, and states are counted down to −17 eV. A shell may have gaps between its marks, so its centre is a mean and needn't be a level. Weight in a distant band can pull a mark far out, and the centre too.", "The shares of the highest filled and the lowest empty state are means over any states that are degenerate with them. Those within 0.3 eV can differ, since a flatter band nearby can outweigh that state.", "The rest of the states lies in shells that aren't named, such as most elements' outer s, or in no orbital, as between the atoms. Most metals' empty p shells aren't projected on, so their neighbours' counts and shares take in part of that weight.", "The empty d shell of Ca is projected on for the shares, and not for the counts.", "The d shell of Ca is wide enough to take in part of the neighbours' states, so its weight in the filled states can be too high.", "These states are calculated without spin–orbit coupling, which would split Te 5p.", "The remaining notes are on the crystal's structure and ground state.", "The gap in r²SCAN+rVV10 is typically 20 to 30% too narrow, by our tests.", "With spin–orbit coupling a gap in r²SCAN+rVV10 is usually too narrow, so it needn't be nearer the real one than the gap without."], "caution": "The crystal's structure or ground state is in some doubt; see the notes after the results.", "structure": {"cell": {"a": 14.601, "b": 14.486, "c": 10.246, "beta": 89.99}, "sites": [["Ca", "4c", 0.1312, -0.0006, 0.2476], ["Ga", "4c", 0.041, 0.3378, 0.1643], ["Ga", "4c", 0.0473, 0.8258, 0.669], ["Ga", "4c", 0.1454, 0.1445, 0.9263], ["Ga", "4c", 0.2061, 0.7612, 0.3766], ["Ga", "4c", 0.2177, 0.4749, 0.3387], ["Ga", "4c", 0.2458, 0.712, 0.7521], ["Te", "2a", 0, 0.0457, 0], ["Te", "2b", 0, 0.9542, 0.5], ["Te", "4c", 0.0576, 0.505, 0.2427], ["Te", "4c", 0.0873, 0.212, 0.3356], ["Te", "4c", 0.0915, 0.7867, 0.182], ["Te", "4c", 0.1207, 0.6746, 0.5684], ["Te", "4c", 0.1282, 0.324, 0.9322], ["Te", "4c", 0.1739, 0.1248, 0.6714], ["Te", "4c", 0.1821, 0.876, 0.8268], ["Te", "4c", 0.2051, 0.4156, 0.5816], ["Te", "4c", 0.2149, 0.5902, 0.9338]], "relaxed_in": "r²SCAN+rVV10", "starting_structure": "a calculated one from the Materials Project"}, "values": {"filled_shells": {"Ga 4s": {"electrons_per_atom": 1.2, "centre_eV": -6.95, "lower_mark_eV": -11.9, "upper_mark_eV": -4.1}, "Ga 4p": {"electrons_per_atom": 1.9, "centre_eV": null, "lower_mark_eV": null, "upper_mark_eV": -1.6}, "Te 5s": {"electrons_per_atom": 1.7, "centre_eV": -10.81, "lower_mark_eV": -12.2, "upper_mark_eV": -6.0}, "Te 5p": {"electrons_per_atom": 4.3, "centre_eV": -2.36, "lower_mark_eV": -5.4, "upper_mark_eV": -0.8}}, "shares_within_0.3_eV_of_the_valence_band_top_percent": {"Te 5p": 92, "Ga 4p": 3, "Ca 3d": 1, "Te 5s": 1, "Ga 4s": 1, "the rest": 2}, "shares_within_0.3_eV_of_the_conduction_band_bottom_percent": {"Te 5p": 41, "Ga 4s": 34, "Ga 4p": 13, "Te 5s": 4, "Ca 3d": 2, "the rest": 6}, "shares_of_the_highest_filled_state_percent": {"Te 5p": 96, "Ga 4p": 2, "the rest": 2}, "shares_of_the_lowest_empty_state_percent": {"Te 5p": 38, "Ga 4s": 34, "Ga 4p": 13, "Te 5s": 6, "Ca 3d": 4, "the rest": 6}}, "ground_state": {"method": "r²SCAN+rVV10", "program": "our DFT code", "energy_above_hull_meV_per_atom": 0, "magnetic_order": "none"}, "notes_on_the_results": {"notes": ["Part of Ga 4p lies far down, among the s bands, which pull its lower mark down to −11.4 eV, and can pull its centre too, which comes out at −4.81 eV, so neither is given as a value.", "The remaining notes are on the crystal's structure and ground state.", "The ground state's band edges weren't searched for again with spin–orbit coupling, so its gap with that may be too wide."]}, "run_times": {"this_property": ["Our DFT code, r²SCAN+rVV10 single point with density of states, 2 runs (34 atoms, 3×3×3 k-mesh, 6×6×6 k-mesh for the density of states): 9.2 to 10 min each on 16 vCPUs (AMD EPYC).", "Of these, the runs added for the analysis of the shells (methods run: r²SCAN+rVV10) used 2.7 vCPU-hours.", "Of these, the runs added for the analysis of the band edges (methods run: r²SCAN+rVV10) used 2.5 vCPU-hours.", "A calculation may also rest on runs that weren't added for it."]}}